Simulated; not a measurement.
{"series": "Guests put into the same voids of amorphous W₄N, in which only the guest changes", "guest": "Pd", "host": "amorphous W₄N", "what": "One extra Pd atom, put in turn into each cell's roomiest void and the roomiest that lies 4.5 Å or more from that, and the lowest way that was found out of the place in which it comes to rest. That can be the site of a host atom, which it has pushed away. These are single hops, often uphill or with neighbours moving too, and not a path across the film.", "method": "Plane-wave PAW DFT in our DFT code, in neutral cells at the host's own lattice, with a Gaussian smearing of 0.1 eV and no vibrational terms. r²SCAN relaxed the atoms to about 0.025 eV/Å, and ran climbing-image elastic bands to 0.06, at the one k-point (¼, ¼, ¼) and without the program's default test that a top has only one unstable direction. Its energies are single points with a search for lower electronic states, on a shifted 2×2×2 mesh, with a smooth cutoff centred on 510 eV, and are extrapolated to no smearing. PBEsol and RPBE have the same structures, scaled to the host's volume in that functional, with no relaxation or search of their own, so a very low barrier can come out negative. They start from r²SCAN's state, or for a foreign guest from V to Ni afresh, with a moment on it.", "search": "The learned potential PET-MAD-S 1.6 let the guest fall, up to six times, to any lower state that it found within 2 Å or behind a barrier under 0.3 eV. It then pulled it in up to 16 directions until it rested in a well 2 Å or more away, and relaxed up to six of those paths. r²SCAN ran up to four of the lowest. From r²SCAN's start, another learned potential then made bands to up to 32 points around the guest, and r²SCAN ran up to three of the lowest. Where r²SCAN met a lower start, both searches proposed again from there, for up to six rounds in all. r²SCAN's lowest band from the last start that moves the guest 1.8 Å or more is given, with any that ends in a well preferred. In 2 of the voids a like guest's result pointed to a much lower path or site, so its path, or its whole structure with this guest in its place, was tried too, with more rounds from any lower start. ", "definitions": "The solution energy is the cell's with the guest, less the host's and that of an atom of the guest's element. Where the host relaxed to a lower state once the guest was taken out, that state is the reference (host_settled_by_eV). The barrier is the path's top over its start, and the top over the element is the sum of those two. Any settling of the glass along the path counts in its top and end. Where the guest's resting place includes the chief moves of a still lower state, which the same cell reached once a guest was taken out in another run, that one is the reference (host_settled_in_another_run_by_eV). An element's reference is its crystal, relaxed in each functional: face-centred cubic Pd (μB an atom: 0.4 in r²SCAN, 0.2 in PBEsol, 0.4 in RPBE, though the real metal is no magnet). A rate is (kT/h) exp(−barrier/kT), with that prefactor assumed, for a guest that is already at the start. It ignores the hop back, and so is no rate of diffusion. Neighbours lie within 0.45 Å of the sum of the two covalent radii. Charges and volumes are Bader's, and are null where the program warned of unstable basins at or beside the guest, and for Be, whose charges proved erratic. Moments are Hirshfeld's, and in a host that is otherwise no magnet a small one on the cell alone may be an artefact. atoms_near lists those within 3.6 Å of the guest, by their x, y and z from it in Å. band is at the one k-point, and gives each image's distance of the guest from its start in Å, and its energy in eV. Of the other bands, an unfinished one was usually stopped as too high, so its top is no saddle, and one to no well ends under 0.05 eV below its top. band's_warnings are the program's own codes. estimated_change_at_a_relaxed_volume_eV comes from the pressures and the bulk modulus, and isn't included in any value.", "lab_check": "This missed its check. It rests on three loose measurements of Cu's activation energy, with a mark of 25% on average. The last probably includes the energy of solution, and our mean top over the element is 58% under it. We found no value that we could use for amorphous Ta–N, Ta–Si–N, Ti–Si–N, W–N or a carbide. In 32 scored cases in metallic glasses the same barrier was on average 53% off, and too low in all. So these single hops' barriers and rates shouldn't be taken for those of long-range diffusion. No solution energy was checked.", "known_errors": "Sites differ, so in nitrides and carbides a case's mean solution energy has a standard error of about 0.24 eV (34% of its typical size), and its mean barrier one of 0.23 eV (18%). In other hosts those are 0.16 eV (26%) and 0.18 eV (16%). A missed path leaves a barrier too high, and a missed site leaves a solution energy too high and usually its barrier too low. A settling of the glass that no run exposed counts as binding, and leaves a solution energy too low. The later rounds of the search lowered the first round's top by over 0.1 eV in 161 of 791 voids. In 5% of hops the motion across the top is chiefly the host's, so the barrier of the guest's own step may differ. In 15 cases, a search twice as hard from another seed moved 90 solution energies by a mean of 0.24 eV (31% of their mean size): 22 down and 14 up by over 0.1 eV, and at worst by 2.0. It moved 88 barriers by a mean of 0.29 eV (22% of their mean size): 22 down and 24 up by over 0.1 eV, and at worst by 2.5. It moved those 15 cases' mean barriers by a mean of 0.16 eV (12% of their mean size). Going from the one k-point to the mesh moved 1309 barriers of voids and vacancies by a mean of 0.05 eV (5% of their mean size), and a 3×3×3 mesh then moved 16 voids' barriers by a mean of 0.02 eV (1% of their mean size). VASP's r²SCAN, on the same structures, differed from 23 barriers by a mean of 0.005 eV (0.5% of their mean size). The test of a top's order left 13 voids' barriers unchanged, 12 of them in metallic glasses. Three more, in trial cells of nitrides, gave no comparison, as the repeat found a lower start. No larger cell was tried.", "the_host": {"cells": "3 periodic cells with no surface, chosen from four or five for a low energy and no strong Bragg peak, though so small a cell can be partly ordered or demixed. Learned potentials quenched them from the melt (NEP89, under 1 GPa, at about 200 and 600 K/ps; PET-MAD-S 1.6 at about 1000 K/ps), with springs to keep hot anions from pairing. The learned PET-MAD-S 1.6 annealed each briefly and kept whichever of 550 or more local disturbances, swaps of unlike atoms among them, lowered it, and r²SCAN relaxed it to about zero stress. Such a glass can still settle further, and a deposited film can be more porous, less pure or crystalline.", "atoms_in_a_cell": {"N": 20, "W": 80}, "in_r²SCAN_without_spin": {"density_g_cm3": 17.42, "one_cell's_rough_bulk_modulus_GPa": 300, "states_at_the_Fermi_level_per_eV_and_atom": 0.53, "mean_Bader_charges_e": {"N": -1.56, "W": 0.39}}}, "over_the_voids": {"solution_energy_eV": {"count": 6, "mean": {"PBEsol": 0.44, "RPBE": 0.61}, "methods'_agreement_beyond_0.05_eV": {"on_each_member's_sign": {"agree": 6, "disagree": 0}, "on_each_pair's_order": {"agree": 14, "disagree": 0, "too_close_to_tell": 1}}}, "barrier_eV": {"count": 6, "mean": {"r²SCAN": 2.07, "PBEsol": 2.03, "RPBE": 1.93}, "r²SCAN's_standard_error": 0.34, "methods'_agreement_beyond_0.05_eV": {"on_each_member's_sign": {"agree": 6, "disagree": 0}, "on_each_pair's_order": {"agree": 13, "disagree": 1, "too_close_to_tell": 1}}}, "top_over_the_element_eV": {"count": 6, "mean": {"r²SCAN": 2.72, "RPBE": 2.54}, "r²SCAN's_range": [3.68], "r²SCAN's_standard_error": 0.46, "methods'_agreement_beyond_0.05_eV": {"on_each_member's_sign": {"agree": 6, "disagree": 0}, "on_each_pair's_order": {"agree": 14, "disagree": 0, "too_close_to_tell": 1}}}}, "voids": [{"cell": 1, "took_the_site_of_a_host_atom": "N", "barrier_eV": {"PBEsol": 2.8, "RPBE": 2.7}, "end_over_start_eV": {"PBEsol": 1.77, "RPBE": 1.63}, "log10_of_the_hop's_rate_per_s": {"100 °C": {"r²SCAN": -26.5, "PBEsol": -25.0, "RPBE": -23.5, "spread": 3.0}, "400 °C": {"r²SCAN": -8.7, "PBEsol": -7.8, "RPBE": -7.0, "spread": 1.7}}, "in_r²SCAN": {"start's_distance_from_the_void_Å": 0.9, "at_the_start": {"neighbours": {"W": {"count": 10, "shortest_Å": 2.47, "mean_Å": 2.72}}, "charge_e": -0.97, "volume_Å³": 15.8, "moment_μB": 0.0}, "host_atoms_displaced_over_1_Å_at_the_start": {"N": 1}, "rise_in_the_cell's_pressure_on_insertion_GPa": 3.18, "estimated_change_at_a_relaxed_volume_eV": {"solution_energy": -0.16, "barrier": -0.09}, "at_the_top": {"neighbours": {"W": {"count": 10, "shortest_Å": 2.43, "mean_Å": 2.8}}, "charge_e": -0.94, "volume_Å³": 16.2, "moment_μB": 0.0}, "moving_most_across_the_top": "the guest", "at_the_end": {"neighbours": {"W": {"count": 11, "shortest_Å": 2.58, "mean_Å": 2.78}}, "charge_e": -0.83, "volume_Å³": 15.8, "moment_μB": 0.0}, "jump_Å": 4.15, "neighbours_left_behind": 7, "other_atoms_that_moved_over_1_Å": ["W 2.0", "W 1.1"], "band": [[0.0, 0.0], [0.1, 0.34], [0.4, 0.7], [1.5, 2.4], [2.5, 2.49], [3.0, 2.75], [3.2, 2.65], [3.6, 2.27], [3.9, 1.84], [4.1, 2.2], [4.2, 1.68]], "band's_warnings": ["neb_end_point"], "other_bands'_tops_eV": ["3.01", "3.89 (unfinished)", "4.07 (unfinished)", "4.66 (unfinished)", "4.46 (unfinished)"], "moved_with_spin": false, "rise_in_the_cell's_pressure_from_start_to_top_GPa": 0.83}}, {"cell": 1, "solution_energy_eV": {"r²SCAN": 1.51, "PBEsol": 1.37, "RPBE": 1.4}, "barrier_eV": {"r²SCAN": 1.91, "PBEsol": 1.89, "RPBE": 1.57}, "top_over_the_element_eV": {"r²SCAN": 3.42, "PBEsol": 3.26, "RPBE": 2.97}, "end_over_start_eV": {"r²SCAN": 1.25, "PBEsol": 1.16, "RPBE": 1.09}, "log10_of_the_hop's_rate_per_s": {"100 °C": {"r²SCAN": -13.0, "PBEsol": -12.6, "RPBE": -8.3, "spread": 4.7}, "400 °C": {"r²SCAN": -1.2, "PBEsol": -1.0, "RPBE": 1.4, "spread": 2.6}}, "host_settled_in_another_run_by_eV": {"r²SCAN": 0.12}, "in_r²SCAN": {"start's_distance_from_the_void_Å": 0.7, "at_the_start": {"neighbours": {"N": {"count": 1, "shortest_Å": 2.43, "mean_Å": 2.43}, "W": {"count": 10, "shortest_Å": 2.51, "mean_Å": 2.81}}, "charge_e": -0.82, "volume_Å³": 16.4, "moment_μB": 0.0}, "host_atoms_displaced_over_1_Å_at_the_start": {"N": 3}, "rise_in_the_cell's_pressure_on_insertion_GPa": 3.38, "estimated_change_at_a_relaxed_volume_eV": {"solution_energy": -0.2, "barrier": -0.21}, "at_the_top": {"neighbours": {"W": {"count": 9, "shortest_Å": 2.44, "mean_Å": 2.86}}, "charge_e": -0.7, "volume_Å³": 17.2, "moment_μB": 0.0, "atoms_near": "W -2.21 -0.77 0.70; W 1.80 -0.62 1.60; W 1.93 1.72 -0.42; W -1.13 1.61 -1.83; W 2.07 -1.44 -1.11; W -0.20 -2.73 0.95; N -1.90 2.22 -0.02; N 0.13 0.53 -2.88; W 0.42 1.77 2.50; N -1.44 -1.82 -2.15; W -0.59 -1.04 3.11; W -0.20 3.38 0.33; W 0.27 -2.78 -2.20"}, "moving_most_across_the_top": "the guest", "at_the_end": {"neighbours": {"N": {"count": 1, "shortest_Å": 2.27, "mean_Å": 2.27}, "W": {"count": 10, "shortest_Å": 2.52, "mean_Å": 2.88}}, "charge_e": -0.56, "volume_Å³": 15.6, "moment_μB": 0.0}, "jump_Å": 2.48, "neighbours_left_behind": 6, "other_atoms_that_moved_over_1_Å": ["W 1.6", "W 1.1"], "band": [[0.0, 0.0], [0.3, 0.28], [0.6, 0.5], [0.9, 0.82], [1.1, 1.48], [1.6, 1.73], [2.2, 1.42], [2.5, 1.19]], "other_bands'_tops_eV": ["1.73", "1.73", "2.90 (unfinished)", "3.37 (unfinished)"], "moved_with_spin": false, "rise_in_the_cell's_pressure_from_start_to_top_GPa": 1.58}}, {"cell": 2, "barrier_eV": {"PBEsol": 0.64, "RPBE": 0.55}, "end_over_start_eV": {"PBEsol": 0.15, "RPBE": 0.13}, "log10_of_the_hop's_rate_per_s": {"100 °C": {"r²SCAN": 4.8, "PBEsol": 4.2, "RPBE": 5.5, "spread": 1.3}, "400 °C": {"r²SCAN": 8.7, "PBEsol": 8.3, "RPBE": 9.0, "spread": 0.7}}, "host_settled_by_eV": {"r²SCAN": 0.21}, "in_r²SCAN": {"start's_distance_from_the_void_Å": 0.8, "at_the_start": {"neighbours": {"N": {"count": 1, "shortest_Å": 2.33, "mean_Å": 2.33}, "W": {"count": 9, "shortest_Å": 2.4, "mean_Å": 2.73}}, "charge_e": -0.76, "volume_Å³": 15.2, "moment_μB": 0.0, "atoms_near": "N -1.38 1.01 1.58; W -0.34 -1.92 -1.39; W 1.46 2.10 0.19; W 1.99 -0.36 1.67; W -1.82 1.88 -0.26; W -2.21 -0.80 1.25; W 0.47 1.34 -2.30; N 1.00 1.40 2.15; W 0.12 -2.42 1.38; W 2.56 -0.36 -1.17; W -0.45 0.11 3.30; N -1.48 1.92 -2.30; W -1.73 -0.12 -3.06; W -0.58 2.82 2.14"}, "host_atoms_displaced_over_1_Å_at_the_start": {"W": 2}, "rise_in_the_cell's_pressure_on_insertion_GPa": 3.33, "estimated_change_at_a_relaxed_volume_eV": {"solution_energy": -0.28, "barrier": -0.04}, "at_the_top": {"neighbours": {"N": {"count": 1, "shortest_Å": 2.22, "mean_Å": 2.22}, "W": {"count": 10, "shortest_Å": 2.33, "mean_Å": 2.85}}, "charge_e": -0.69, "volume_Å³": 15.9, "moment_μB": 0.0}, "moving_most_across_the_top": "the guest", "at_the_end": {"neighbours": {"W": {"count": 9, "shortest_Å": 2.38, "mean_Å": 2.74}}, "charge_e": -0.98, "volume_Å³": 16.6, "moment_μB": 0.0}, "jump_Å": 2.19, "neighbours_left_behind": 6, "other_atoms_that_moved_over_1_Å": ["W 1.0"], "band": [[0.0, 0.0], [0.1, 0.22], [0.3, 0.46], [0.8, 0.59], [1.3, 0.56], [1.9, 0.31], [2.2, 0.12]], "other_bands'_tops_eV": ["0.59", "0.59", "0.59", "0.62", "0.98 (unfinished)", "1.44 (unfinished)"], "moved_with_spin": false, "rise_in_the_cell's_pressure_from_start_to_top_GPa": 0.32}}, {"cell": 2, "doubts": ["Some of these results are doubtful; see the notes after them."], "solution_energy_eV": {"r²SCAN": 1.21, "PBEsol": 1.02, "RPBE": 1.1}, "barrier_eV": {"PBEsol": 2.56, "RPBE": 2.32}, "top_over_the_element_eV": {"r²SCAN": 3.68, "PBEsol": 3.58, "RPBE": 3.42}, "end_over_start_eV": {"PBEsol": 2.5, "RPBE": 2.32}, "log10_of_the_hop's_rate_per_s": {"100 °C": {"r²SCAN": -20.5, "PBEsol": -21.6, "RPBE": -18.4, "spread": 3.2}, "400 °C": {"r²SCAN": -5.4, "PBEsol": -6.0, "RPBE": -4.2, "spread": 1.8}}, "in_r²SCAN": {"start's_distance_from_the_void_Å": 0.6, "at_the_start": {"neighbours": {"W": {"count": 11, "shortest_Å": 2.48, "mean_Å": 2.91}}, "charge_e": -0.72, "volume_Å³": 16.2, "moment_μB": 0.0}, "host_atoms_displaced_over_1_Å_at_the_start": {"N": 3}, "rise_in_the_cell's_pressure_on_insertion_GPa": 3.64, "estimated_change_at_a_relaxed_volume_eV": {"solution_energy": -0.21, "barrier": -0.23}, "at_the_top": {"neighbours": {"N": {"count": 1, "shortest_Å": 2.16, "mean_Å": 2.16}, "W": {"count": 8, "shortest_Å": 2.34, "mean_Å": 2.74}}, "charge_e": -0.64, "volume_Å³": 16.1, "moment_μB": 0.0}, "moving_most_across_the_top": "the guest", "at_the_end": {"neighbours": {"N": {"count": 1, "shortest_Å": 2.42, "mean_Å": 2.42}, "W": {"count": 9, "shortest_Å": 2.4, "mean_Å": 2.74}}, "charge_e": -0.81, "volume_Å³": 15.9, "moment_μB": 0.0}, "jump_Å": 2.17, "neighbours_left_behind": 7, "other_atoms_that_moved_over_1_Å": [], "band": [[0.0, 0.0], [0.1, 0.05], [0.2, 0.25], [0.2, 0.46], [0.5, 1.25], [1.0, 2.02], [1.4, 2.32], [1.7, 2.4], [2.0, 2.34], [2.2, 2.26]], "other_bands'_tops_eV": ["2.40", "2.41", "2.72 (unfinished)", "3.20 (unfinished)", "2.65 (unfinished)"], "moved_with_spin": false, "rise_in_the_cell's_pressure_from_start_to_top_GPa": 1.67}, "notes_on_the_results": {"doubts": ["The end lies under 0.05 eV below the top, on the band or in the single points, so the guest may fall straight back."]}}, {"cell": 3, "doubts": ["Some of these results are doubtful; see the notes after them."], "solution_energy_eV": {"PBEsol": -1.22, "RPBE": -0.99}, "barrier_eV": {"r²SCAN": 1.89, "PBEsol": 1.78, "RPBE": 1.82}, "top_over_the_element_eV": {"PBEsol": 0.56, "RPBE": 0.83}, "end_over_start_eV": {"r²SCAN": 1.73, "PBEsol": 1.56, "RPBE": 1.63}, "log10_of_the_hop's_rate_per_s": {"100 °C": {"r²SCAN": -12.7, "PBEsol": -11.2, "RPBE": -11.7, "spread": 1.5}, "400 °C": {"r²SCAN": -1.0, "PBEsol": -0.2, "RPBE": -0.5, "spread": 0.8}}, "host_settled_by_eV": {"r²SCAN": 0.7}, "in_r²SCAN": {"start's_distance_from_the_void_Å": 1.0, "at_the_start": {"neighbours": {"N": {"count": 2, "shortest_Å": 2.23, "mean_Å": 2.33}, "W": {"count": 9, "shortest_Å": 2.65, "mean_Å": 2.95}}, "charge_e": -0.38, "volume_Å³": 16.9, "moment_μB": 0.0, "atoms_near": "N -0.03 2.11 0.74; N 0.82 0.26 -2.28; W -1.08 -2.38 -0.48; W 1.75 2.05 -0.16; W -1.29 -0.95 2.23; W 1.38 -1.59 -1.81; W 1.32 -2.34 1.14; W -2.95 -0.34 0.04; W 3.04 -0.06 0.39; N -0.01 0.51 3.10; N -0.71 -2.80 1.50; W -1.56 2.88 -0.27; W -1.17 2.04 2.48; N -3.05 1.58 -0.42; W -0.82 -0.57 -3.38; W 0.10 2.03 -2.91"}, "host_atoms_displaced_over_1_Å_at_the_start": {"N": 4, "W": 3}, "rise_in_the_cell's_pressure_on_insertion_GPa": 1.44, "estimated_change_at_a_relaxed_volume_eV": {"solution_energy": 0.0, "barrier": -0.02}, "at_the_top": {"neighbours": {"W": {"count": 10, "shortest_Å": 2.49, "mean_Å": 2.95}}, "charge_e": -0.64, "volume_Å³": 17.6, "moment_μB": 0.0, "atoms_near": "W -0.19 -0.79 2.35; W 1.91 -0.04 -1.59; W -0.05 1.92 -1.63; W -0.30 -2.58 -0.03; N -1.70 0.48 1.97; N -1.70 2.04 -0.50; W 2.49 -1.46 0.91; W 1.98 0.74 2.32; W -2.91 -0.97 1.05; W -0.38 2.06 2.52; W -0.34 -1.56 -2.88; W 1.60 2.90 0.73; N -0.81 0.35 -3.30"}, "moving_most_across_the_top": "the guest", "at_the_end": {"neighbours": {"W": {"count": 9, "shortest_Å": 2.45, "mean_Å": 2.75}}, "charge_e": -0.86, "volume_Å³": 17.2, "moment_μB": 0.0}, "jump_Å": 2.94, "neighbours_left_behind": 8, "other_atoms_that_moved_over_1_Å": ["W 1.2"], "band": [[0.0, 0.0], [0.1, 0.04], [0.4, 0.25], [0.7, 0.66], [1.0, 1.08], [1.6, 1.89], [2.0], [2.5, 1.99], [2.9, 1.93]], "other_bands'_tops_eV": ["3.08", "3.66", "4.23 (unfinished)", "2.25 (unfinished)", "3.36 (unfinished)"], "moved_with_spin": false, "rise_in_the_cell's_pressure_from_start_to_top_GPa": 0.65}, "notes_on_the_results": {"doubts": ["The host settled by 0.7 eV around this guest, so its cell is no longer quite the one that other guests met."]}}, {"cell": 3, "barrier_eV": {"PBEsol": 2.53, "RPBE": 2.6}, "end_over_start_eV": {"PBEsol": 2.38, "RPBE": 2.51}, "log10_of_the_hop's_rate_per_s": {"100 °C": {"r²SCAN": -22.5, "PBEsol": -21.2, "RPBE": -22.2, "spread": 1.3}, "400 °C": {"r²SCAN": -6.5, "PBEsol": -5.8, "RPBE": -6.3, "spread": 0.7}}, "in_r²SCAN": {"start's_distance_from_the_void_Å": 0.6, "at_the_start": {"neighbours": {"W": {"count": 12, "shortest_Å": 2.53, "mean_Å": 2.86}}, "charge_e": -0.86, "volume_Å³": 16.2, "moment_μB": 0.0}, "host_atoms_displaced_over_1_Å_at_the_start": {"N": 2}, "rise_in_the_cell's_pressure_on_insertion_GPa": 0.7, "estimated_change_at_a_relaxed_volume_eV": {"solution_energy": -0.01, "barrier": 0.0}, "at_the_top": {"neighbours": {"W": {"count": 10, "shortest_Å": 2.52, "mean_Å": 2.8}}, "charge_e": -0.96, "volume_Å³": 17.1, "moment_μB": 0.0}, "moving_most_across_the_top": "the guest", "at_the_end": {"neighbours": {"W": {"count": 10, "shortest_Å": 2.52, "mean_Å": 2.77}}, "charge_e": -0.97, "volume_Å³": 16.9, "moment_μB": 0.0}, "jump_Å": 2.17, "neighbours_left_behind": 5, "other_atoms_that_moved_over_1_Å": ["N 1.7", "W 1.5"], "band": [[0.0, 0.0], [0.1, 0.57], [0.1, 0.6], [0.1, 0.71], [0.4, 0.97], [0.8, 1.39], [1.4, 2.11], [1.8, 2.51], [2.2, 2.38]], "other_bands'_tops_eV": ["2.51", "3.45 (unfinished)", "3.13 (unfinished)"], "moved_with_spin": false, "rise_in_the_cell's_pressure_from_start_to_top_GPa": 0.16}}], "run_times": ["a search for paths on the learned potential PET-MAD-S 1.6 (101 atoms): 5,137 s on 16 vCPUs (Intel Xeon).", "r²SCAN relaxations and elastic bands in our DFT code, for a guest in a void, 19 runs (101 atoms): 45 to 110 s each on one H100.", "searches for saddles and their ends with a learned potential, and not DFT, 8 runs (101 atoms): 14 to 131 s each on one shared H100.", "searches for lower electronic states, and single points in r²SCAN, PBEsol and RPBE, in our DFT code, 8 runs (100 to 101 atoms): 32 to 97 s each on one H100.", "a search for paths on the learned potential PET-MAD-S 1.6, 3 runs (101 atoms): 2,498 to 2,864 s each on 4 vCPUs (AMD EPYC, AMD EPYC 9755).", "r²SCAN relaxation of an element's crystal in our DFT code (1 atoms): 9 s on 8 vCPUs (AMD EPYC).", "PBEsol relaxation of an element's crystal in our DFT code (1 atoms): 9 s on 8 vCPUs (AMD EPYC).", "RPBE relaxation of an element's crystal in our DFT code (1 atoms): 8 s on 8 vCPUs (AMD EPYC).", "searches for lower electronic states, and single points in r²SCAN, PBEsol and RPBE, in our DFT code, 3 runs (100 atoms): 28 to 32 s each on one H200."]}